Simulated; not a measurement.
{"formula": "La6BO6N3", "space_group": "Cmcm", "property": "electric field gradients and quadrupole couplings", "method": {"name": "r²SCAN", "program": "dft", "known_error": "In our tests on 74 crystals, 83 quadrupole couplings of various elements lay typically 10% from the measured ones, and within 25% four times in five, though small ones can be far off."}, "notes": ["The gradients are for atoms at rest. Vzz is the tensor's principal value of largest size. A coupling is the size of eQVzz/h, for the isotope's tabulated quadrupole moment Q (Stone, IAEA, INDC(NDS)-0833, 2021). A site's number counts its element's sites in the structure's order.", "The remaining notes are on the crystal's structure and ground state.", "The gap in r²SCAN is typically 20 to 30% too narrow, by our tests."], "caution": "Some of these results are doubtful; see the notes after them.", "values": {"sites": {"La1": {"Vzz_1e21_V_per_m2": -19.8, "asymmetry": 0.98, "isotope": "139La", "quadrupole_coupling_size_MHz": 98.6, "highest_NQR_line_MHz": 18.9}, "La2": {"Vzz_1e21_V_per_m2": 14.7, "asymmetry": 0.42, "isotope": "139La", "quadrupole_coupling_size_MHz": 73.0, "highest_NQR_line_MHz": 15.4}, "La3": {"Vzz_1e21_V_per_m2": -15.7, "asymmetry": 0.11, "isotope": "139La", "quadrupole_coupling_size_MHz": 78.3, "highest_NQR_line_MHz": 16.8}, "La4": {"Vzz_1e21_V_per_m2": 15.6, "asymmetry": 0.47, "isotope": "139La", "quadrupole_coupling_size_MHz": 77.6, "highest_NQR_line_MHz": 16.2}, "B": {"Vzz_1e21_V_per_m2": 2.37, "asymmetry": 0.01, "Vzz_axis": "along a", "isotope": "11B", "quadrupole_coupling_size_MHz": 2.33, "highest_NQR_line_MHz": 1.16}, "O1": {"Vzz_1e21_V_per_m2": 3.48, "asymmetry": 0.29, "isotope": "17O", "quadrupole_coupling_size_MHz": 2.15, "highest_NQR_line_MHz": 0.635}, "O2": {"Vzz_1e21_V_per_m2": -0.57, "asymmetry": 0.75, "isotope": "17O", "quadrupole_coupling_size_MHz": 0.352, "highest_NQR_line_MHz": 0.097}, "O3": {"Vzz_1e21_V_per_m2": -1.55, "asymmetry": 0.73, "isotope": "17O", "quadrupole_coupling_size_MHz": 0.96, "highest_NQR_line_MHz": 0.265}, "O4": {"Vzz_1e21_V_per_m2": -2.11, "asymmetry": 0.1, "isotope": "17O", "quadrupole_coupling_size_MHz": 1.3, "highest_NQR_line_MHz": 0.39}, "N1": {"Vzz_1e21_V_per_m2": 2.61, "asymmetry": 0.33, "isotope": "14N", "quadrupole_coupling_size_MHz": 1.29, "highest_NQR_line_MHz": 1.07}, "N2": {"Vzz_1e21_V_per_m2": 2.65, "asymmetry": 0.25, "isotope": "14N", "quadrupole_coupling_size_MHz": 1.31, "highest_NQR_line_MHz": 1.06}}}, "structure": {"cell": {"a": 3.671, "b": 25.01, "c": 10.969}, "sites": [["La", "4c", 0, 0.0479, 0.25], ["La", "4c", 0, 0.8009, 0.25], ["La", "8f", 0, 0.1872, 0.0689], ["La", "8f", 0, 0.4322, 0.0659], ["B", "4c", 0, 0.6406, 0.25], ["O", "4a", 0, 0, 0], ["O", "4c", 0, 0.4873, 0.25], ["O", "8f", 0, 0.1235, 0.6069], ["O", "8f", 0, 0.2827, 0.0916], ["N", "4c", 0, 0.6993, 0.25], ["N", "8f", 0, 0.389, 0.6341]], "relaxed_in": "r²SCAN", "starting_structure": "a measured one from the Crystallography Open Database"}, "ground_state": {"method": "r²SCAN", "program": "dft", "energy_above_hull_meV_per_atom": 0, "magnetic_order": "none"}, "notes_on_the_results": {"notes": ["By Löwdin's projections, B's p orbital along the axis of Vzz holds 0.68 electrons, and the two across it 0.75 each on average. These counts move charge from anions to cations, so they compare only between sites with like neighbours, and to about 0.03 electron. In our tests an imbalance of under 0.2 electron followed the gradient poorly.", "Where the asymmetry is near 1, Vzz's sign and axis say little."]}, "run_times": {"this_property": ["r²SCAN single point with electric field gradients (32 atoms, 80 k-points): 12 s on 16 vCPUs (AMD EPYC).", "r²SCAN single point (32 atoms, 80 k-points): 24 s on 16 vCPUs (AMD EPYC).", "Together these used 9.6 vCPU-minutes."]}}